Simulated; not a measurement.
{"formula": "CrHPO3·2H2O", "space_group": "P2_12_12_1", "property": "electronic permittivity and Born charges", "method": {"name": "HSE06 perturbation theory, with the ions held, on the structure from r²SCAN+U (U = 1 eV on Cr), in its magnetic order", "program": "dft", "known_error": "In our tests of HSE06 on 15 magnetic insulators, beside four in which it gave no value or didn't finish, the electronic permittivity was typically 6% from the measured one, and no crystal's mean error was much over 10%, except in two compounds of Eu, whose values were 20 and 51% too high, but no tested crystal was molecular or hydrogen-bonded."}, "notes": ["The indices and the reflectance, at normal incidence, hold well below the gap and above the vibrations, and the polarisability is by Clausius and Mossotti's relation. A single permittivity is a mean over directions, and the single index and the reflectance follow from the mean electronic permittivity. The principal indices are listed lowest first, and the birefringence is their spread.", "Tensors have x along a and y in the plane of a and b, and a Born tensor is that of the atom at its site's listed position, with a row for each direction of the field. An element's sites are numbered in the structure's order.", "The structure's stability wasn't tested in HSE06.", "The remaining notes are on the crystal's structure and ground state.", "In our tests on oxides, the gap in r²SCAN with a U missed measured ones by 0.5 eV on average, and was about as often too wide as too narrow.", "r²SCAN+U can choose the wrong magnetic order, or give one to a crystal that really has none."], "structure": {"cell": {"a": 6.755, "b": 7.501, "c": 9.19}, "sites": [["Cr", "4a", 0.2272, 0.034, 0.0934], ["H", "4a", 0.0229, 0.448, 0.1561], ["H", "4a", 0.0709, 0.6455, 0.1784], ["H", "4a", 0.1209, 0.3207, 0.9375], ["H", "4a", 0.1309, 0.6944, 0.8883], ["H", "4a", 0.1926, 0.6228, 0.5341], ["P", "4a", 0.016, 0.3173, 0.6489], ["O", "4a", 0.0048, 0.4699, 0.5382], ["O", "4a", 0.0245, 0.8816, 0.6955], ["O", "4a", 0.0356, 0.0578, 0.3081], ["O", "4a", 0.191, 0.2967, 0.0308], ["O", "4a", 0.217, 0.2237, 0.644]], "relaxed_in": "r²SCAN+U (U = 1 eV on Cr)", "starting_structure": "a calculated one from the Materials Project"}, "values": {"electronic_permittivity": 2.51, "refractive_index": 1.59, "principal_refractive_indices": [1.582, 1.588, 1.588], "birefringence": 0.007, "reflectance_below_the_gap": 0.051, "electronic_polarisability_Å3_per_formula_unit": 9.32, "electronic_permittivity_tensor": [[2.52, 0, 0], [0, 2.5, 0], [0, 0, 2.52]], "born_charges_e": [{"site": "Cr", "mean": 2.12, "tensor": [[2.02, -0.05, 0.45], [0.16, 2.34, -0.01], [0.58, 0.02, 2.0]]}, {"site": "H1", "mean": 0.49, "tensor": [[0.44, -0.16, -0.07], [-0.13, 0.55, 0.13], [-0.05, 0.15, 0.49]]}, {"site": "H2", "mean": 0.6, "tensor": [[0.87, 0.48, -0.06], [0.37, 0.59, -0.09], [-0.05, -0.09, 0.33]]}, {"site": "H3", "mean": 0.72, "tensor": [[0.68, -0.16, 0.51], [-0.18, 0.36, -0.19], [0.6, -0.18, 1.12]]}, {"site": "H4", "mean": -0.21, "tensor": [[-0.2, 0, 0.04], [0.02, -0.22, 0.01], [0.03, 0.01, -0.19]]}, {"site": "H5", "mean": 0.68, "tensor": [[0.91, 0.48, -0.08], [0.59, 0.83, -0.09], [-0.12, -0.1, 0.3]]}, {"site": "P", "mean": 2.98, "tensor": [[2.61, -0.88, -0.25], [-0.86, 2.85, -0.14], [-0.32, -0.25, 3.49]]}, {"site": "O1", "mean": -1.67, "tensor": [[-1.48, 0.11, -0.38], [0.01, -1.83, 0.64], [-0.3, 0.77, -1.71]]}, {"site": "O2", "mean": -1.7, "tensor": [[-1.39, -0.39, 0.33], [-0.38, -1.22, 0.39], [0.26, 0.39, -2.49]]}, {"site": "O3", "mean": -1.09, "tensor": [[-1.14, 0.21, 0.16], [0.16, -0.94, -0.04], [0.13, 0.04, -1.19]]}, {"site": "O4", "mean": -1.26, "tensor": [[-1.21, 0.02, -0.28], [-0.05, -1.45, 0.07], [-0.34, 0.08, -1.12]]}, {"site": "O5", "mean": -1.67, "tensor": [[-2.11, 0.5, 0.1], [0.61, -1.85, -0.22], [0.14, -0.17, -1.03]]}]}, "ground_state": {"method": "r²SCAN+U", "program": "dft", "energy_above_hull_meV_per_atom": 49, "magnetic_order": "antiferromagnetic"}, "run_times": {"this_property": ["HSE06 single point (48 atoms, 12 k-points, spin-polarised): 8.5 min on 16 vCPUs (Intel Xeon).", "HSE06 DFPT permittivity and Born charges with their ground state (48 atoms, 12 k-points, further k-points of its own for the field's response, spin-polarised): 6.9 min on 32 vCPUs (AMD EPYC).", "Together these used 6.0 vCPU-hours."]}}